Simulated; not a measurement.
{"formula": "Sc2Te3", "space_group": "R-3", "property": "electric field gradients and quadrupole couplings", "method": {"name": "r²SCAN+rVV10", "program": "dft", "known_error": "In our tests on 74 crystals, 83 quadrupole couplings of various elements lay typically 10% from the measured ones, and within 25% four times in five, though small ones can be far off."}, "notes": ["The gradients are for atoms at rest. Vzz is the tensor's principal value of largest size. A coupling is the size of eQVzz/h, for the isotope's tabulated quadrupole moment Q (Stone, IAEA, INDC(NDS)-0833, 2021). A site's number counts its element's sites in the structure's order.", "Spin–orbit coupling is left out, which can move the gradients at and beside Te. In our tests it moved some heavy elements' by next to nothing, and Bi's in Bi₂Se₃ by over half.", "The remaining notes are on the crystal's structure and ground state.", "The ground state's two gaps alone don't show whether spin–orbit coupling has inverted the bands.", "Without spin–orbit coupling, a narrow gap in r²SCAN+rVV10 of a compound of Sb, Te, Hg or Tl can be too wide as well as too narrow.", "With spin–orbit coupling a gap in r²SCAN+rVV10 is usually too narrow, unless the bands are inverted, so it needn't be nearer the real one than the gap without."], "structure": {"cell": {"a": 7.14, "c": 20.356}, "sites": [["Sc", "3a", 0, 0, 0], ["Sc", "3b", 0, 0, 0.5], ["Sc", "6c", 0, 0, 0.1719], ["Te", "18f", -0.0012, 0.3382, 0.2501]], "relaxed_in": "r²SCAN+rVV10", "starting_structure": "a calculated one from the Open Quantum Materials Database"}, "values": {"sites": {"Sc1": {"Vzz_1e21_V_per_m2": -1.0, "asymmetry": 0.0, "Vzz_axis": "along c", "isotope": "45Sc", "quadrupole_coupling_size_MHz": 5.32, "highest_NQR_line_MHz": 1.14}, "Sc2": {"Vzz_1e21_V_per_m2": -0.88, "asymmetry": 0.0, "Vzz_axis": "along c", "isotope": "45Sc", "quadrupole_coupling_size_MHz": 4.67, "highest_NQR_line_MHz": 1.0}, "Sc3": {"Vzz_1e21_V_per_m2": -0.87, "asymmetry": 0.0, "Vzz_axis": "along c", "isotope": "45Sc", "quadrupole_coupling_size_MHz": 4.62, "highest_NQR_line_MHz": 0.99}, "Te": {"Vzz_1e21_V_per_m2": -5.34, "asymmetry": 0.79}}}, "ground_state": {"method": "r²SCAN+rVV10", "program": "dft", "energy_above_hull_meV_per_atom": 0, "magnetic_order": "none"}, "run_times": {"this_property": ["r²SCAN+rVV10 single point with electric field gradients (10 atoms, 162 k-points): 35 s on 4 vCPUs (AMD EPYC)."]}}